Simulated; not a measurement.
{"capacitor": "A film of polar (Pca2₁) Hf₀.₅Zr₀.₅O₂ (001), 8 cation planes thick, at the polar bulk's lattice, between Ta-ended TaN(111) electrodes, with 1/2 O added and 1/2 H added for each outermost cation at the top face", "model": "It's a periodic stack at 0 K, which starts as one domain with abrupt, coherent interfaces, though the search may move their outermost anions. One slab of the electrode joins the film's top to the next image's bottom, which shorts the capacitor. The cell's area is 79.2 Å², each plane has 6 of the film's cations, and the electrodes are strained onto it. The alloy is one ordered arrangement, with the same composition in every layer, so its gap can differ from a random alloy's. Unless a change is named, the film starts stoichiometric, with each face ending in half of a plane of O, one for each outermost cation. Polarisation is counted from the cubic fluorite's, with every O kept between its two planes of cations.", "method": "Plane-wave PAW DFT in VASP 6.6.1 at 520 eV, with 2 irreducible k-points, Gaussian smearing of 0.15 eV and no spin. For each face the learned potential PET-MAD proposed structures, from a basin-hopping search of the registry and the outermost atoms' places, at one orientation of the electrode. Where it found several low ones, they were ranked by three DFT steps each, in a film of 6 cation planes whose middle was held as in the bulk. The whole stack's atoms and its third cell vector were then relaxed in r²SCAN+rVV10, with PET-MAD proposing the steps. Every other method is a single point on that structure. A barrier is the distance from the Fermi level to the film's band edge, extrapolated to its outermost cations along the straight line of the electrostatic potential at its middle's atoms, whose slope is the field. In a polar (001) fluorite that line is fitted with a tail from each face, which falls to 31% a plane, so its field is the one that the middle would have without the faces' distortions. r²SCAN+rVV10's edges are those of a crystal that repeats the film's middle, on a Γ-centred mesh and without spin–orbit coupling. Each other method's edges are those, moved by its difference from r²SCAN+rVV10 in the bulk. r²SCAN+rVV10, PBEsol, LDA and RPBE, whose gaps are too small, are each self-consistent in the whole stack, as is TASK, whose gap is wider. The values with HSE06's edges keep r²SCAN+rVV10's potential and Fermi level in the stack. The polarisation is the Berry phase of the crystal that repeats the middle, and the displacement field adds the electrons' response to the film's field, by PBEsol's optical permittivity. A layer's offset is null where it lacks a fifth or more of the bulk's anions. A contact is a pair within 1.2 times the sum of its covalent radii, and isn't a bond where anions lie between two metals.", "known_errors": "These ideal interfaces miss our marks against measured ones, which are rough, oxidised and full of defects. Our 52 barriers with HSE06's edges are a mean of 0.6 eV (28%) off, counting three that we couldn't calculate as wholly wrong, and their changes between electrodes 0.47 eV (94%), with 71% of signs right. In GaN the Fermi level always came out too near the valence band, by up to 1.2 eV. In our own tests, HSE06 in the whole stack differed from its edges alone by a mean of 0.15 eV, and by up to 0.7 (25%). An electrode twice as thick moved two stacks' barriers by up to 0.07 eV (3%), and Quantum ESPRESSO matched VASP's PBEsol barriers to a mean of 0.01 eV (under 1%). The barriers' changes on switching also miss our mark. Eight are a mean of 0.7 eV (130%) from measured ones, which is worse than guessing no change. SrRuO₃'s screening length on BaTiO₃ is 2.1 and 3.4 times two measured ones. An electrode twice as thick moved two stacks' changes by 0.05 eV (14 and 10%). The four built-in voltages that we checked against measurements were a mean of 1.3 V (about 190%) off, and two had the wrong sign. These energies have no measured values to be checked against. Faces of nearly the same energy can have very different barriers, and the search can miss a lower one. Between HfO₂, Hf₀.₅Zr₀.₅O₂ and ZrO₂ on one electrode, beyond the usual shift between those films, 30% of the barriers differed by over 0.25 eV (14% of their mean), and the worst by 2.5 eV, which can reverse the change on switching. So such a difference may come from the face that was found, and not from the film or electrode.", "numerical_checks": {"polarised_upwards": "The relaxation took 8 DFT points, and left a largest force of 0.024 eV/Å. With the faces' tails fitted, r²SCAN+rVV10's voltage across the film, as the top's barrier less the bottom's, is 0.32 V, where a plain line gives 0.34. A single point with spin ended with moments of up to 0.17 µB, on Zr, and an energy 0.086 eV a cell lower. A finer k-mesh moves PBEsol's barriers by up to 0.000 eV (0.0% of its gap), and the voltage across the film from 0.305 to 0.306 V (by 0%). Spin moves r²SCAN+rVV10's barriers by up to 0.027 eV (0.6% of its gap), and the voltage across the film from 0.324 to 0.346 V (by 7%).", "polarised_downwards": "The relaxation took 9 DFT points, and left a largest force of 0.015 eV/Å. With the faces' tails fitted, r²SCAN+rVV10's voltage across the film, as the top's barrier less the bottom's, is -1.50 V, where a plain line gives -1.29. A single point with spin ended with no moment over 0.05 µB. A finer k-mesh moves PBEsol's barriers by up to 0.004 eV (0.1% of its gap), and the voltage across the film from -1.329 to -1.330 V (by 0%)."}, "doubts": ["Some of these results are doubtful; see the notes after them."], "the_film's_bulk": {"lattice": "stress-free", "atoms_in_its_cell": 12, "that_cell's_r²SCAN+rVV10_edges_A": [5.245, 5.035, 5.057], "angles_deg": [90.0, 90.0, 90.0], "gaps_eV": {"r²SCAN+rVV10": 4.59, "PBEsol": 4.03, "LDA": 3.97, "RPBE": 4.14, "TASK": 5.33, "HSE06": 5.75}, "the_polar_phase's_r²SCAN+rVV10_polarisation_across_the_film_uC_per_cm2": 54.7, "its_PBEsol_optical_permittivity": 5.22}, "the_electrodes": {"crystal": "rock-salt TaN", "face": "Ta-ended TaN(111)", "r²SCAN+rVV10_bulk_a_b_c_A": [4.387, 4.387, 4.387], "principal_strains_to_fit_the_film_percent": [-2.4, -2.6], "atomic_planes": 7, "atoms_in_its_first_plane": {"Ta": 10}}, "on_switching": {"about": "Each polarity has its own lowest interfaces, so these include any change in their bonding or registry, which a real electrode may not follow. The effective screening length is ε₀ times the barrier's change over the displacement field's, and is negative where that bonding outweighs the imperfect screening.", "the_bottom_electrode": {"electron_barrier_with_the_polarisation_pointing_away_less_towards_it_eV": {"r²SCAN+rVV10": -0.79, "PBEsol": -0.72, "LDA": -0.73, "RPBE": -0.74, "TASK": -0.86, "the_methods_agree_in_sign": "yes", "PBEsol_on_a_finer_k-mesh": -0.72, "r²SCAN+rVV10_with_spin": -0.81}, "r²SCAN+rVV10_effective_screening_length_A": -0.054}, "the_top_electrode": {"electron_barrier_with_the_polarisation_pointing_away_less_towards_it_eV": {"r²SCAN+rVV10": -1.04, "PBEsol": -0.91, "LDA": -0.89, "RPBE": -0.96, "TASK": -1.18, "the_methods_agree_in_sign": "yes", "PBEsol_on_a_finer_k-mesh": -0.91, "r²SCAN+rVV10_with_spin": -1.03}, "r²SCAN+rVV10_effective_screening_length_A": -0.071}, "built-in_voltage_as_the_top's_electron_barrier_less_the_bottom's_interpolated_to_no_displacement_field_V": {"r²SCAN+rVV10": -0.49, "PBEsol": -0.42, "LDA": -0.42, "RPBE": -0.45, "TASK": -0.55, "the_methods_agree_in_sign": "yes"}, "mean_of_the_two_electron_barriers_upwards_less_downwards_eV": {"r²SCAN+rVV10": 0.12, "PBEsol": 0.09, "LDA": 0.08, "RPBE": 0.11, "TASK": 0.16, "the_methods_agree_in_sign": "yes"}, "energy_polarised_upwards_less_downwards_J_per_m2": {"r²SCAN+rVV10": 0.11, "PBEsol": 0.12, "LDA": 0.14, "RPBE": 0.05, "the_methods_agree_in_sign": "yes", "PBEsol_on_a_finer_k-mesh": 0.14, "r²SCAN+rVV10_with_spin": 0.1}, "r²SCAN+rVV10_voltage_on_the_top_electrode_that_would_make_both_equally_stable_to_first_order_V": -0.09}, "what_the_change_does": {"about": "These are against the same capacitor with no change. The changed face was searched afresh, so they include any change in its reconstruction or registry, which can outweigh a small change's own effect. The O comes from O₂ and the H comes from H₂ at 0 K, with no zero-point energy or correction of the molecule's binding.", "without_the_change": "It stays polar, with 112% of the bulk's polarisation across its middle.", "polarised_upwards": {"outcome": "It stays polar, with 104% of the bulk's polarisation across its middle.", "shift_of_the_top's_electron_barrier_eV": {"r²SCAN+rVV10": -0.53, "PBEsol": -0.48, "LDA": -0.49, "RPBE": -0.49, "TASK": -0.58, "the_methods_agree_in_sign": "yes"}, "energy_of_the_change_eV_for_each_OH_added": {"r²SCAN+rVV10": -5.43, "PBEsol": -5.02, "LDA": -5.65, "RPBE": -4.29, "the_methods_agree_in_sign": "yes", "PBEsol_on_a_finer_k-mesh": -5.0, "r²SCAN+rVV10_with_spin": -5.46}}, "polarised_downwards": {"outcome": "It stays polar, with 124% of the bulk's polarisation across its middle.", "shift_of_the_top's_electron_barrier_eV": {"r²SCAN+rVV10": -0.73, "PBEsol": -0.63, "LDA": -0.61, "RPBE": -0.66, "TASK": -0.82, "the_methods_agree_in_sign": "yes"}, "energy_of_the_change_eV_for_each_OH_added": {"r²SCAN+rVV10": -5.62, "PBEsol": -5.22, "LDA": -5.89, "RPBE": -4.38, "the_methods_agree_in_sign": "yes", "PBEsol_on_a_finer_k-mesh": -5.23, "r²SCAN+rVV10_with_spin": -5.62}}}, "polarised_upwards": {"outcome": "It stays polar, with 104% of the bulk's polarisation across its middle.", "between_the_outermost_cation_planes_A": 17.67, "barriers_at_the_bottom_and_top_eV": {"HSE06's edges on r²SCAN+rVV10's line-up": {"for_electrons": [1.42, 1.74], "for_holes": [4.35, 4.02]}, "r²SCAN+rVV10": {"for_electrons": [0.99, 1.32], "for_holes": [3.61, 3.29]}, "PBEsol": {"for_electrons": [0.81, 1.11], "for_holes": [3.23, 2.93]}, "LDA": {"for_electrons": [0.76, 1.07], "for_holes": [3.22, 2.92]}, "RPBE": {"for_electrons": [0.86, 1.18], "for_holes": [3.29, 2.97]}, "TASK": {"for_electrons": [1.26, 1.62], "for_holes": [4.08, 3.72]}, "PBEsol_on_a_finer_k-mesh": {"for_electrons": [0.81, 1.11], "for_holes": [3.23, 2.93]}, "r²SCAN+rVV10_with_spin": {"for_electrons": [0.97, 1.31], "for_holes": [3.64, 3.29]}}, "upward_field_in_the_film_MV_per_cm": {"r²SCAN+rVV10": 1.8, "PBEsol": 1.7, "LDA": 1.7, "RPBE": 1.8, "TASK": 2.0}, "r²SCAN+rVV10_in_the_middle": {"upward_polarisation_of_its_structure_at_no_field_uC_per_cm2": 57.0, "upward_displacement_field_uC_per_cm2": 57.9, "strain_across_the_film_percent": -0.1}, "r²SCAN+rVV10_cation_planes_from_the_bottom": {"height_A": [0.0, 2.49, 5.02, 7.55, 10.07, 12.6, 15.13, 17.67], "cations'_offset_above_their_layer's_anions_A": [null, 0.29, 0.3, 0.3, 0.3, 0.3, 0.29, 0.33], "that_offset_in_the_bulk_A": [0.29, 0.29, 0.29, 0.29, 0.29, 0.29, 0.29, 0.29], "states_at_the_Fermi_level_per_eV_and_cation": [0.34, 0.016, 0.0016, 0.00015, 4.7e-05, 0.00036, 0.0044, 0.072], "cations'_mean_Bader_charge_e": [2.3, 2.66, 2.67, 2.67, 2.67, 2.67, 2.66, 2.48]}, "r²SCAN+rVV10_interfaces": {"bottom": {"outermost_cations_to_the_electrode's_first_plane_A": 2.81, "that_plane's_buckling_A": 0.1, "outermost_non-metals'_heights_beyond_those_cations_A": {"O": [1.45, 1.45, 1.47, 1.52, 1.56, 1.57]}, "contacts_from_the_film_to_the_electrode": [{"pair": "O–Ta", "per_nm2": 22.7, "shortest_and_mean_A": [2.11, 2.18]}, {"pair": "Hf–Ta", "per_nm2": 12.6, "shortest_and_mean_A": [2.91, 3.46]}, {"pair": "Zr–Ta", "per_nm2": 13.9, "shortest_and_mean_A": [3.0, 3.48]}], "Bader_charge_of_the_electrode's_nearer_half_e_per_nm2": 5.13, "outermost_non-metals'_mean_Bader_charges_e": {"O": -1.35}, "search": "PET-MAD relaxed 192 structures, and DFT tried 3. In J/m² over the chosen one they had 0.03, 0.00, 0.03 in r²SCAN+rVV10, roughly, and -0.04, 0.00, 0.06 on PET-MAD."}, "top": {"outermost_cations_to_the_electrode's_first_plane_A": 2.77, "that_plane's_buckling_A": 0.49, "outermost_non-metals'_heights_beyond_those_cations_A": {"H": [1.16, 1.25, 2.13], "O": [0.54, 0.63, 0.64, 0.65, 0.68, 0.7, 0.98, 1.02, 1.7]}, "contacts_from_the_film_to_the_electrode": [{"pair": "H–Ta", "per_nm2": 6.3, "shortest_and_mean_A": [1.83, 1.89]}, {"pair": "O–Ta", "per_nm2": 13.9, "shortest_and_mean_A": [1.97, 2.06]}, {"pair": "Zr–Ta", "per_nm2": 13.9, "shortest_and_mean_A": [3.12, 3.41]}, {"pair": "Hf–Ta", "per_nm2": 11.4, "shortest_and_mean_A": [3.13, 3.33]}], "Bader_charge_of_the_electrode's_nearer_half_e_per_nm2": 5.93, "outermost_non-metals'_mean_Bader_charges_e": {"H": -0.57, "O": -1.3}, "search": "PET-MAD relaxed 192 structures, and DFT tried 4. In J/m² over the chosen one they had 0.00, 0.19, 0.21, 0.06 in r²SCAN+rVV10, roughly, and 0.00, 0.03, 0.04, 0.04 on PET-MAD."}}, "r²SCAN+rVV10_structure": {"formula": "O99Hf24Zr24H3Ta40N30", "cell_A": [[5.245, 0.0, 0.0], [0.005, 15.105, 0.0], [1.783, 1.348, 31.368]], "only_these_atoms_are_printed": "those from 0.7 Å inside the outermost cations' planes to 3.7 Å outside", "atoms_x_y_z_A": "Ta 3.45 7.73 -2.86; Ta 3.34 10.74 -2.84; Ta 3.38 4.76 -2.83; Ta 0.75 9.24 -2.82; Ta 0.80 6.27 -2.82; Ta 3.46 1.75 -2.80; Ta 3.43 13.77 -2.79; Ta 0.78 0.20 -2.79; Ta 0.78 3.21 -2.78; Ta 0.73 12.29 -2.77; O 4.22 9.27 -1.57; O 4.36 6.21 -1.56; O 4.22 12.14 -1.52; O 1.53 10.75 -1.47; O 4.27 3.41 -1.45; O 1.53 4.73 -1.45; Zr 2.57 12.59 -0.07; Hf 5.17 15.07 -0.02; Zr 2.53 2.50 -0.02; Zr 2.58 7.54 0.00; Hf 5.14 4.93 0.03; Hf 0.02 10.04 0.08; Hf 0.37 7.61 17.58; Hf 0.22 2.78 17.63; Zr 2.85 4.80 17.63; Hf 0.22 12.53 17.66; Zr 2.95 14.98 17.73; Zr 2.99 9.80 17.78; O 1.99 11.59 18.21; O 4.78 4.69 18.30; O 1.81 6.38 18.31; O 4.71 10.71 18.32; O 4.36 1.25 18.35; O 2.09 2.99 18.37; O 3.95 7.94 18.65; O 3.88 13.45 18.69; H 1.52 8.87 18.83; H 1.59 0.83 18.92; O 1.13 13.63 19.37; H 3.70 3.09 19.80; Ta 1.96 11.87 20.17; Ta 1.79 6.09 20.31; Ta 1.83 3.15 20.37; Ta 4.58 4.67 20.37; Ta 4.57 1.50 20.39; Ta 4.58 10.63 20.41; Ta 4.50 7.65 20.53; Ta 4.49 13.63 20.56; Ta 1.77 0.14 20.60; Ta 1.76 9.12 20.66"}}, "polarised_downwards": {"outcome": "It stays polar, with 124% of the bulk's polarisation across its middle.", "between_the_outermost_cation_planes_A": 17.58, "barriers_at_the_bottom_and_top_eV": {"HSE06's edges on r²SCAN+rVV10's line-up": {"for_electrons": [2.2, 0.71], "for_holes": [3.59, 5.09]}, "r²SCAN+rVV10": {"for_electrons": [1.78, 0.28], "for_holes": [2.85, 4.35]}, "PBEsol": {"for_electrons": [1.53, 0.2], "for_holes": [2.54, 3.87]}, "LDA": {"for_electrons": [1.5, 0.18], "for_holes": [2.52, 3.84]}, "RPBE": {"for_electrons": [1.61, 0.21], "for_holes": [2.58, 3.97]}, "TASK": {"for_electrons": [2.12, 0.45], "for_holes": [3.25, 4.92]}, "PBEsol_on_a_finer_k-mesh": {"for_electrons": [1.53, 0.2], "for_holes": [2.54, 3.87]}}, "upward_field_in_the_film_MV_per_cm": {"r²SCAN+rVV10": -8.5, "PBEsol": -7.6, "LDA": -7.5, "RPBE": -7.9, "TASK": -9.5}, "r²SCAN+rVV10_in_the_middle": {"upward_polarisation_of_its_structure_at_no_field_uC_per_cm2": -67.8, "upward_displacement_field_uC_per_cm2": -71.7, "strain_across_the_film_percent": -0.5}, "r²SCAN+rVV10_cation_planes_from_the_bottom": {"height_A": [0.0, 2.51, 5.01, 7.52, 10.04, 12.56, 15.08, 17.58], "cations'_offset_above_their_layer's_anions_A": [null, -0.35, -0.36, -0.35, -0.35, -0.35, -0.34, -0.39], "that_offset_in_the_bulk_A": [-0.29, -0.29, -0.29, -0.29, -0.29, -0.29, -0.29, -0.29], "states_at_the_Fermi_level_per_eV_and_cation": [0.16, 0.0066, 0.00065, 5.7e-05, 7.8e-05, 0.00073, 0.0061, 0.069], "cations'_mean_Bader_charge_e": [2.12, 2.66, 2.67, 2.67, 2.67, 2.67, 2.66, 2.58]}, "r²SCAN+rVV10_interfaces": {"bottom": {"outermost_cations_to_the_electrode's_first_plane_A": 2.52, "that_plane's_buckling_A": 0.42, "outermost_non-metals'_heights_beyond_those_cations_A": {"O": [0.22, 0.25, 0.49, 0.5, 0.87, 1.0]}, "contacts_from_the_film_to_the_electrode": [{"pair": "O–Ta", "per_nm2": 10.1, "shortest_and_mean_A": [2.01, 2.14]}, {"pair": "Zr–Ta", "per_nm2": 16.4, "shortest_and_mean_A": [2.89, 3.36]}, {"pair": "Hf–Ta", "per_nm2": 15.1, "shortest_and_mean_A": [2.89, 3.33]}], "Bader_charge_of_the_electrode's_nearer_half_e_per_nm2": 1.37, "outermost_non-metals'_mean_Bader_charges_e": {"O": -1.32}, "search": "PET-MAD relaxed 192 structures, and DFT tried 4. In J/m² over the chosen one they had 0.05, 0.47, 0.44, 0.00 in r²SCAN+rVV10, roughly, and -0.09, -0.09, -0.05, 0.00 on PET-MAD."}, "top": {"outermost_cations_to_the_electrode's_first_plane_A": 3.0, "that_plane's_buckling_A": 0.16, "outermost_non-metals'_heights_beyond_those_cations_A": {"H": [1.04, 1.28, 1.75], "O": [1.37, 1.61, 1.64, 1.65, 1.65, 1.7, 1.74, 1.76, 1.79]}, "contacts_from_the_film_to_the_electrode": [{"pair": "H–Ta", "per_nm2": 5.0, "shortest_and_mean_A": [1.83, 1.93]}, {"pair": "O–Ta", "per_nm2": 32.8, "shortest_and_mean_A": [2.06, 2.19]}, {"pair": "Hf–Ta", "per_nm2": 12.6, "shortest_and_mean_A": [3.2, 3.58]}, {"pair": "Zr–Ta", "per_nm2": 12.6, "shortest_and_mean_A": [3.23, 3.61]}], "Bader_charge_of_the_electrode's_nearer_half_e_per_nm2": 10.23, "outermost_non-metals'_mean_Bader_charges_e": {"H": -0.56, "O": -1.33}, "search": "PET-MAD relaxed 192 structures, and DFT tried 4. In J/m² over the chosen one they had 0.00, 0.03, 0.03, 0.09 in r²SCAN+rVV10, roughly, and 0.00, 0.02, 0.03, 0.06 on PET-MAD."}}, "r²SCAN+rVV10_structure": {"formula": "O99Hf24Zr24H3Ta40N30", "cell_A": [[5.245, 0.0, 0.0], [0.005, 15.105, 0.0], [-1.043, 1.691, 31.221]], "only_these_atoms_are_printed": "those from 0.7 Å inside the outermost cations' planes to 3.7 Å outside", "atoms_x_y_z_A": "N 0.02 3.06 -3.69; Ta 1.12 7.51 -2.68; Ta 3.57 5.98 -2.66; Ta 1.03 1.50 -2.64; Ta 3.73 15.01 -2.62; Ta 1.11 10.46 -2.59; Ta 3.58 8.98 -2.53; Ta 3.70 12.06 -2.47; Ta 1.08 13.51 -2.46; Ta 3.43 3.00 -2.33; Ta 0.77 4.45 -2.26; O 0.93 8.95 -1.00; O 3.62 13.81 -0.87; O 3.60 8.71 -0.50; O 1.06 13.88 -0.49; O 3.29 3.11 -0.25; O 0.72 4.35 -0.22; Zr 2.42 0.27 -0.07; Hf 5.09 7.39 -0.07; Zr 2.47 10.28 0.00; Zr 2.65 5.07 0.02; Hf 5.21 2.46 0.05; Hf 5.00 12.49 0.08; O 1.93 14.28 16.89; O 4.57 3.48 16.89; O 4.58 13.57 16.90; O 4.55 8.43 16.90; O 1.98 9.17 16.93; Zr 2.84 12.62 17.48; Hf 0.25 10.07 17.50; Hf 0.22 5.17 17.53; Zr 2.81 2.52 17.53; Hf 0.23 0.07 17.70; Zr 2.83 7.43 17.73; H 2.17 5.87 18.62; H 4.09 10.15 18.86; O 4.34 6.17 18.95; O 1.14 1.56 19.19; O 3.86 0.16 19.22; O 1.16 10.83 19.23; O 1.08 7.83 19.23; O 1.07 13.81 19.28; O 3.67 12.40 19.32; H 3.38 8.55 19.33; O 3.59 3.08 19.34; O 0.89 4.43 19.37; Ta 4.61 7.65 20.49; Ta 4.61 10.80 20.50; Ta 1.82 6.14 20.52; Ta 1.93 9.20 20.56; Ta 4.49 4.61 20.60; Ta 1.94 12.27 20.62; Ta 1.98 0.13 20.62; Ta 4.57 1.63 20.62; Ta 4.60 13.77 20.63; Ta 1.88 3.11 20.65"}}, "notes_on_the_results": {"doubts": ["With the film polarised upwards, the bottom electrode's plane 1, counted from the film, slid over the next by 1.7 Å, out of its crystal's stacking.", "With the film polarised downwards, the top electrode's plane 1, counted from the film, slid over the next by 1.7 Å, out of its crystal's stacking.", "With the film polarised downwards, in PBEsol, LDA and RPBE a band edge at a face is within 0.3 eV of the Fermi level or past it, which may pin those methods there.", "In the capacitor that it's compared with, the bottom electrode's plane 1, counted from the film, slid over the next by 1.7 Å, out of its crystal's stacking."]}, "run_times": ["r²SCAN+rVV10 relaxation of the film's bulk crystal in VASP (12 atoms): 974 s on 32 vCPUs (AMD EPYC).", "r²SCAN+rVV10, PBEsol, LDA, RPBE, TASK band edges of the film's bulk crystal in VASP (12 atoms): 110 s on 32 vCPUs (AMD EPYC).", "HSE06 band edges of the film's bulk crystal in VASP (12 atoms): 2,856 s on 32 vCPUs (AMD EPYC).", "r²SCAN+rVV10 Berry phases and PBEsol optical permittivity of the film's bulk crystal in VASP (12 atoms): 1,084 s on 32 vCPUs (AMD EPYC).", "r²SCAN+rVV10 relaxation of an electrode's bulk crystal in VASP (8 atoms): 528 s on 16 vCPUs (AMD EPYC).", "r²SCAN+rVV10 relaxation and single points of a molecule in VASP, 2 runs (2 atoms): 117 to 313 s each on 16 vCPUs (AMD EPYC).", "search for an interface's structure with the learned potential PET-MAD, 4 runs (142 to 148 atoms): 635 to 1,027 s each on 32 vCPUs (AMD EPYC, Intel Xeon).", "first relaxation of a capacitor with the learned potential PET-MAD, 17 runs (178 to 220 atoms): 21 to 49 s each on 8 vCPUs (AMD EPYC, Intel Xeon).", "r²SCAN+rVV10 relaxation of a capacitor in VASP, with steps from PET-MAD, 18 runs (178 to 220 atoms): 1,859 to 9,109 s each on 32 vCPUs (AMD EPYC, Intel Xeon).", "r²SCAN+rVV10 single point of a capacitor in VASP, with Bader charges by critic2, 3 runs (214 to 220 atoms): 1,119 to 2,627 s each on 32 vCPUs (AMD EPYC, Intel Xeon).", "PBEsol, LDA, RPBE single points of a capacitor in VASP, 3 runs (214 to 220 atoms): 1,275 to 1,859 s each on 32 vCPUs (AMD EPYC, Intel Xeon).", "PBEsol single point of a capacitor in VASP, 3 runs (214 to 220 atoms): 1,362 to 2,254 s each on 32 vCPUs (AMD EPYC).", "r²SCAN+rVV10 single point of a capacitor with spin in VASP, 3 runs (214 to 220 atoms): 3,561 to 10,902 s each on 32 vCPUs (AMD EPYC).", "TASK single point of a capacitor in VASP, 3 runs (214 to 220 atoms): 1,668 to 2,205 s each on 32 vCPUs (AMD EPYC, Intel Xeon).", "r²SCAN+rVV10 band edges and Berry phase of a crystal that repeats the film's middle in VASP, 3 runs (12 atoms): 95 to 333 s each on 32 vCPUs (AMD EPYC, Intel Xeon)."]}